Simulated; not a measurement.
{"step": "CH3C* → CH2C* + H*", "face": "Ti₅Si₃(0001)", "about": "Part of a network of reactions for the thermal atomic layer deposition of Ti5Si3 on itself. The slab was cut from the crystal at rev-vdW-DF2's lattice (a = 7.444, c = 5.105 Å), and is 7.7 Å thick, with its lowest 53% of atoms held and Si and Ti outermost. In rev-vdW-DF2 it had the lowest surface energy of 13 endings of 3 low-index faces that aren't polar, each in its smallest cell, at chemical potentials midway between those of the film's equilibria with its two neighbouring solids. It's a magnet in rev-vdW-DF2, with up to 0.3 μB on an atom, and the learned potentials that proposed its structures take no spin. In rev-vdW-DF2's tests of this slab with Cl, CO and an adatom, a finer k-mesh than the energies' moved an energy of adsorption by up to 0.005 eV (0.2%), and more held layers by 0.08 eV (3.8%), where the percentages are of those energies' mean size. The moments lie in the slab's held underside, and the calculated crystal has none. They vary by a few μB a cell with the method and the k-mesh, at little cost in energy. r²SCAN+rVV10 would make the clean slab a stronger magnet, and 10 meV an atom lower than without spin, but that state isn't used.", "method": "Plane-wave PAW DFT in our DFT code. rev-vdW-DF2 made the structures and vibrations, from starts that learned potentials proposed, and r²SCAN+rVV10, optB88-vdW and RPBE are single points on those structures. optB88-vdW is close kin to rev-vdW-DF2, so their agreement shows little, and RPBE has no dispersion, so it binds large fragments too weakly. A star marks what is adsorbed. Each fragment is alone in its cell on a clean face, where a film that grows is crowded and rough. Energies are electronic, with no zero-point energy unless they say so. The slab is Ti54Si36, with its lowest 48 atoms held, in a cell of 1.44 nm² by 25 Å, with a dipole correction. Its k-mesh is 2×2 shifted for structures and 3×3 shifted for energies, which are extrapolated from a Gaussian smearing of 0.2 eV. Each energy had a search for lower electronic states. rev-vdW-DF2's also tested for a magnet, and the other methods have spin only where it found one. Wavenumbers are with the slab held still, so by the reduced mass the stretch of a bond to one of its atoms is too low, by up to about half where that atom is much the lighter. Reactants and products are each at their lowest found, and apart, from runs that aren't among those timed here. Atoms count as bonded within 1.22 times the sum of their covalent radii plus 0.1 Å, and hollows of different stacking aren't told apart.", "search": "The learned potential PET-MAD began 18 scans and 40 guesses with the bonds half made, and refined the lowest, which it also tried at 24 other places. Another learned potential climbed from 32 copies of the lowest tops. DFT tried 4 of the lowest paths, and a lower one may exist. Moves between sites and conformers are taken to be faster than the step. One calculator jumped between all these structures, which is the likely cause of any warning on its trajectory's energy.", "known_errors": ["Against 15 barriers of small molecules on Ru, Rh, Ir and NiAl, derived from measurements (three are those of functionals that match molecular beams, one of them RPBE), the mean absolute error was 0.41 eV (46% of the mean size) in rev-vdW-DF2, 0.50 (55%) in r²SCAN+rVV10, 0.35 (39%) in optB88-vdW and 0.16 (18%) in RPBE. On average rev-vdW-DF2 put the 7 from the gas 0.56 eV (77%) too low, the 5 splittings on the surface 0.29 eV (31%) too low and the 3 recombinations 0.28 eV (22%) too high. In rev-vdW-DF2, 29 differences between them of over 0.2 eV (0.87 on average) were 58% off, and 86% had the right sign. So rev-vdW-DF2 missed our pass mark (0.2 eV and 25%, with differences under 50% off and 85% right in sign). RPBE met it. Trends between faces are barely tested. No measured case had a halogen, a precursor or a large ligand, or was on Mo or a silicide.", "A random 162 steps were searched again on PET-MAD alone, about three times as hard and from another seed. In rev-vdW-DF2 its top was over 0.1 eV lower (about 14% of a typical barrier) in 24, and that much higher in 11. Only 10 of the lower ones were converged saddles that lead to the products, and those were at most 0.5 eV lower.", "As a test of the program alone, VASP made r²SCAN+rVV10 single points on the same structures for 1099 steps of smaller fragments without spin. Its barriers differed from our DFT code's by a mean 0.004 eV (0.6% of their mean size), and by at most 0.03."], "outcome": "The top is a saddle that was converged on DFT's forces, with a negative curvature along its mode. DFT relaxations from its two sides gave the structures before and after it. Those could stop at 0.05 eV/Å, so either may be a shelf and no true minimum.", "top_above_the_reactants_eV": {"rev-vdW-DF2": 0.81, "r²SCAN+rVV10": 0.87, "optB88-vdW": 0.83, "RPBE": 0.87, "range": "0.06 eV, 7% of their mean size (0.06 eV without RPBE)"}, "reaction_energy_eV": {"rev-vdW-DF2": -0.97, "r²SCAN+rVV10": -0.98, "optB88-vdW": -0.83, "RPBE": -0.24, "range": "0.74 eV, 98% of their mean size (0.15 eV without RPBE)", "signs": "agree"}, "rates": {"about": "By transition-state theory, at kT/h over the highest in free energy of the top and the two sides, with no tunnelling, diffusion or count of equivalent paths. Where two fragments meet, a constant is per site, and is to be multiplied by both coverages. The adsorbate's atoms vibrate harmonically on a rigid slab, with imaginary modes and those under 50 cm⁻¹ raised to that, which understates the entropy of what is loosely bound.", "°C": [200, 300, 400], "forward": {"rev-vdW-DF2_zero_point_change_to_the_top_eV": -0.16, "rev-vdW-DF2_prefactor_over_the_top_at_300_°C_per_s": "7.8e+12", "log10_rate_constant_per_s": {"rev-vdW-DF2": [5.9, 7.2, 8.1], "r²SCAN+rVV10": [5.3, 6.6, 7.6], "optB88-vdW": [5.6, 7.0, 7.9], "RPBE": [5.3, 6.7, 7.6], "range": [0.6, 0.6, 0.5], "range_without_RPBE": [0.6, 0.6, 0.5]}}, "backward": {"rev-vdW-DF2_zero_point_change_to_the_top_eV": 0.01, "rev-vdW-DF2_prefactor_over_the_top_at_300_°C_per_s": "2.7e+13", "log10_rate_constant_per_s": {"rev-vdW-DF2": [-5.6, -2.2, 0.2], "r²SCAN+rVV10": [-6.4, -2.8, -0.4], "optB88-vdW": [-4.4, -1.2, 1.0], "RPBE": [1.5, 3.7, 5.2], "range": [7.9, 6.5, 5.6], "range_without_RPBE": [2.0, 1.6, 1.4]}}}, "in_rev-vdW-DF2": {"apart": {"CH3C*": "C to 1 Si and 3 Ti; C to 1 Ti; H to 1 Ti", "CH2C*": "C to 6 Ti; C to 3 Ti; H to 1 Ti (×2)", "H*": "H to 3 Ti"}, "along_the_path": {"before": {"eV_against_the_top_on_the_structures_mesh": -0.79, "parting_C2–H4_Å": 1.15, "bonded": "C to 3 Ti; C to 1 Ti; H to 1 Ti"}, "top": {"eV_against_the_top_on_the_structures_mesh": 0.0, "parting_C2–H4_Å": 1.75, "bonded": "C to 3 Ti; C to 1 Ti; H to 1 Si and 1 Ti"}, "after": {"eV_against_the_top_on_the_structures_mesh": -0.06, "parting_C2–H4_Å": 2.21, "bonded": "C to 3 Ti; C to 1 Ti; H to 1 Si and 1 Ti"}}, "at_the_top": {"bonds_to_the_slab_Å": {"C1–Ti(s)": [1.96, 2.11, 2.34], "C2–Ti(s)": [2.38], "H4–Si(s)": [1.81], "H4–Ti(s)": [1.84]}, "own_bonds_Å": {"C1–C2": 1.41, "C2–H3": 1.1, "C2–H5": 1.1}, "bader_charge_e": -1.43, "bader_charges_e": {"C1": -1.02, "C2": -0.17, "H3": 0.03, "H4": -0.32, "H5": 0.04}, "work_function_eV": {"clean": 4.54, "with_it": 4.43}, "d_band_centre_of_the_bonded_atoms_when_clean_eV": 0.95, "moment_of_the_cell_μB": {"clean": 2.07, "with_it": 3.01}, "largest_move_of_a_slab_atom_Å": 0.19, "wavenumbers_cm-1": "678i 141 249 301 406 464 625 733 953 976 1240 1398 1425 2940 2991", "structure_Å": "C1 0.00 0.00 1.01; C2 -0.50 -0.78 2.07; H3 -1.45 -0.50 2.56; H4 -1.66 -1.78 1.23; H5 0.19 -1.27 2.77; Ti(s) -0.38 -1.76 -0.10; Ti(s) -1.76 0.93 -0.23; Ti(s) 1.24 0.98 -0.15; Si(s) -2.86 -1.48 -0.09"}}, "doubts": ["Some of these results are doubtful; see the notes after them."], "notes_on_the_results": {"doubts": ["CH3C* has no spin in r²SCAN+rVV10, which would make the slab a stronger magnet. Its energy includes rev-vdW-DF2's change with spin less the clean slab's, of -0.02 eV.", "CH3C* had the program's warning on its electronic state: unconfirmed state.", "CH2C* has no spin in r²SCAN+rVV10, which would make the slab a stronger magnet. Its energy includes rev-vdW-DF2's change with spin less the clean slab's, of -0.01 eV.", "CH2C* had the program's warning on its electronic state: changed order, unconfirmed state.", "CH2C* has an atom of C sunk below the slab's outer ones, and lies 0.22 eV in rev-vdW-DF2 under its lowest pose without that. Sites under a face weren't sought, so another face's or fragment's may have been missed.", "H* has no spin in r²SCAN+rVV10, which would make the slab a stronger magnet. Its energy includes rev-vdW-DF2's change with spin less the clean slab's, of -0.03 eV.", "H* had the program's warning on its electronic state: changed order, unconfirmed state.", "The top has no spin in r²SCAN+rVV10, which would make the slab a stronger magnet. Its energy includes rev-vdW-DF2's change with spin less the clean slab's, of -0.02 eV.", "The top had the program's warning on its electronic state: unconfirmed state."]}, "run_times": ["a search for a fragment's poses with the learned potential PET-MAD (95 atoms): 290 s on 16 vCPUs (Intel Xeon).", "a search for a step's saddles with the learned potential PET-MAD (95 atoms): 1,880 s on 16 vCPUs (AMD EPYC).", "rev-vdW-DF2 search for a saddle and its ends in our DFT code, with the learned potential PET-MAD choosing the steps, 2 runs (95 atoms): 1,551 to 3,120 s each on 16 vCPUs (AMD EPYC).", "rev-vdW-DF2 relaxation of a slab in our DFT code (90 atoms): 360 s on 16 vCPUs (AMD EPYC).", "rev-vdW-DF2 single point on a slab in our DFT code, with a search for lower electronic states, 5 runs (90 to 95 atoms): 38 to 9,352 s each on 16 vCPUs (AMD EPYC, Intel Xeon).", "r²SCAN+rVV10 single point on a slab in our DFT code, with a search for lower electronic states, 2 runs (90 to 95 atoms): 228 to 334 s each on 16 vCPUs (AMD EPYC, Intel Xeon).", "optB88-vdW single point on a slab in our DFT code, with a search for lower electronic states, 2 runs (90 to 95 atoms): 889 to 3,251 s each on 16 vCPUs (AMD EPYC, Intel Xeon).", "RPBE single point on a slab in our DFT code, with a search for lower electronic states, 2 runs (90 to 95 atoms): 832 to 1,175 s each on 16 vCPUs (AMD EPYC).", "searches for saddles and their ends with a learned potential, and not DFT (95 atoms): 12 s on one shared H100.", "rev-vdW-DF2 force constants of an adsorbate by finite differences in our DFT code (95 atoms): 1,369 s on 16 vCPUs (Intel Xeon)."]}